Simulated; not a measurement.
{"formula": "Ca3UO6", "space_group": "P2_1/c", "property": "Bader charges", "method": {"name": "r²SCAN, with Bader's analysis of the density", "program": "our DFT code", "known_error": "In our tests on over 100 crystals, our DFT code's and VASP's mean charges of an element differed by 0.01 e in the median, and by about 0.3 e at most, in perchlorates, where our DFT code's match a calculation with all the electrons."}, "notes": ["A Bader charge is not an oxidation state: in a salt it's usually smaller, and in an alloy it also counts how the atoms share the space.", "Our own script averages the atoms' charges, and gives any maximum of the density on a bond between two like atoms of a non-metal or metalloid to those atoms.", "The values leave out spin–orbit coupling.", "The remaining notes are on the crystal's structure and ground state.", "A real form can lie above another if it is made at high pressure or temperature. DFT can also misrank two forms, as r²SCAN puts rutile above anatase, and hcp Co above bcc.", "Where empty 5f levels set the gap, that in r²SCAN can be far narrower than a hybrid functional's, and we haven't tested it against measurement.", "With spin–orbit coupling a gap in r²SCAN is usually too narrow, so it needn't be nearer the real one than the gap without."], "caution": "The crystal's structure or ground state is in some doubt; see the notes after the results.", "values": {"mean_charges_e": {"Ca": 1.6, "U": 2.93, "O": -1.29}, "mean_basin_volumes_Å3": {"Ca": 12.0, "U": 14.0, "O": 15.2}}, "structure": {"cell": {"a": 5.713, "b": 5.953, "c": 10.013, "beta": 123.96}, "sites": [["Ca", "2a", 0, 0, 0], ["Ca", "4e", 0.2238, 0.0541, 0.7409], ["U", "2d", 0.5, 0, 0.5], ["O", "4e", 0.1484, 0.1789, 0.4442], ["O", "4e", 0.2392, 0.7147, 0.4169], ["O", "4e", 0.3983, 0.0706, 0.2678]], "relaxed_in": "r²SCAN", "starting_structure": "a calculated one from the Materials Project"}, "ground_state": {"method": "r²SCAN", "program": "our DFT code", "energy_above_hull_meV_per_atom": 25, "magnetic_order": "none"}, "notes_on_the_results": {"notes": ["The remaining notes are on the crystal's structure and ground state.", "The crystal's relaxation began in space group P2_1 with 20 atoms in the primitive cell, and ended within 0.03 Å of the higher symmetry of space group P2_1/c.", "The crystal lies 25 meV per atom above another structure of this formula, one from the Materials Project in space group R-3."]}, "run_times": {"this_property": ["Our DFT code, r²SCAN single point with Bader charges (20 atoms, 140 k-points): 17 s on 16 vCPUs (AMD EPYC)."]}}